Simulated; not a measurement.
{"formula": "ScRuZn", "space_group": "Imma", "property": "electric field gradients and quadrupole couplings", "method": {"name": "r²SCAN", "program": "dft", "known_error": "In our tests on 74 crystals, none a known magnet or with a U, 83 quadrupole couplings lay typically 10% from the measured ones, but small ones can be far off, and in four salts with nearly degenerate d orbitals Fe's Mössbauer splittings were mostly 1.6 to 3 times too large."}, "notes": ["The gradients are for atoms at rest. Vzz is the tensor's principal value of largest size. A coupling is the size of eQVzz/h, for the isotope's tabulated quadrupole moment Q (Stone, IAEA, INDC(NDS)-0833, 2021).", "The gradients are those of the magnetic state, whose order, uneven filling of the orbitals or slight distortion can give a site a gradient or an asymmetry that the structure's symmetry forbids. Where it makes a site's atoms differ, the largest is given. An NQR line leaves out the hyperfine field of that order, which would split it."], "caution": "Some of these results are doubtful; see the notes after them.", "values": {"sites": {"Sc": {"Vzz_1e21_V_per_m2": -1.29, "asymmetry": 0.36, "Vzz_axis": "along a", "isotope": "45Sc", "quadrupole_coupling_size_MHz": 6.84, "highest_NQR_line_MHz": 1.45}, "Ru": {"Vzz_1e21_V_per_m2": -6.49, "asymmetry": 0.1, "isotope": "101Ru", "quadrupole_coupling_size_MHz": 72.2, "highest_NQR_line_MHz": 21.6}, "Zn": {"Vzz_1e21_V_per_m2": 7.86, "asymmetry": 0.98, "isotope": "67Zn", "quadrupole_coupling_size_MHz": 23.2, "highest_NQR_line_MHz": 6.16}}}, "structure": {"cell": {"a": 4.996, "b": 5.286, "c": 7.323}, "sites": [["Sc", "4e", 0, 0.25, 0.6312], ["Ru", "4a", 0, 0, 0], ["Zn", "4c", 0.25, 0.25, 0.25]], "relaxed_in": "r²SCAN", "starting_structure": "a calculated one from the Alexandria database"}, "ground_state": {"method": "r²SCAN", "program": "dft", "energy_above_hull_meV_per_atom": 51, "magnetic_order": "ferromagnetic", "kind_of_order_is_decided_in_this_method": false}, "notes_on_the_results": {"notes": ["At Ru and Zn, a coarser mesh of k-points may change the gradient by up to a quarter, or by 0.04 × 10²¹ V/m² where it is small.", "Where the asymmetry is near 1, Vzz's sign and axis say little.", "The remaining notes are on the crystal's structure and ground state.", "The magnetic order is undecided, since the lowest states are too close to rank with confidence. DFT often gives a metal weak moments that the real one lacks, so this one's may not be real.", "The ground state leaves out spin–orbit coupling, which is strong on Ru, and can change or remove the moments, and with them the order and any gap."]}, "run_times": {"this_property": ["r²SCAN single point with electric field gradients, 2 runs (6 atoms, spin-polarised): 32 s (1,944 k-points) and 55 s (4,608 k-points) on 16 vCPUs (AMD EPYC)."]}}